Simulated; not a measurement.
{"formula": "Ni5CuB2", "space_group": "Immm", "property": "Bader charges", "method": {"name": "r²SCAN, with Bader's analysis of the density", "program": "our DFT code", "known_error": "In our tests on over 100 crystals, our DFT code's and VASP's mean charges of an element differed by 0.01 e in the median, and by about 0.3 e at most, in perchlorates, where our DFT code's match a calculation with all the electrons."}, "notes": ["Sites are numbered by element in the order of the structure's list, and are given only where an element's atoms differ by 0.05 e or more.", "A Bader charge is not an oxidation state: in a salt it's usually smaller, and in an alloy it also counts how the atoms share the space.", "Our own script averages the atoms' charges, and gives any maximum of the density on a bond between two like atoms of a non-metal or metalloid to those atoms.", "Electrons between the atoms, as in an electride, count as an atom's unless the density has a maximum there."], "values": {"mean_charges_e": {"Ni": 0.06, "Cu": 0.02, "B": -0.16}, "charges_of_unlike_sites_e": {"Ni1": 0.0, "Ni2": 0.07}, "mean_basin_volumes_Å3": {"Ni": 10.4, "Cu": 11.8, "B": 7.0}}, "structure": {"cell": {"a": 2.998, "b": 5.04, "c": 10.309}, "sites": [["Ni", "2a", 0, 0, 0], ["Ni", "8l", 0, 0.2526, 0.3482], ["Cu", "2d", 0.5, 0, 0.5], ["B", "4i", 0, 0, 0.1973]], "relaxed_in": "r²SCAN", "starting_structure": "a calculated one from the Alexandria database"}, "ground_state": {"method": "r²SCAN", "program": "our DFT code", "energy_above_hull_meV_per_atom": 86, "magnetic_order": "none"}, "run_times": {"this_property": ["Our DFT code, r²SCAN single point with Bader charges (8 atoms, 1,080 k-points): 61 s on 4 vCPUs (Intel Xeon)."]}}